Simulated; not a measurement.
{"formula": "Ni2Si", "space_group": "Pnma", "property": "the elastic constants, and the bulk, shear and Young's moduli", "method": {"name": "small strains, starting from the crystal as relaxed in vdW-DF2", "program": "VASP 6.6.1", "run_in": "vdW-DF2", "as_run": ["VASP strained the relaxed crystal, in vdW-DF2."], "in_general": "The cell is strained slightly along each independent direction, its atoms are relaxed, and the elastic constants are read from the stresses, in the ground state's own method and magnetic order. The moduli are Hill's means for a dense polycrystal at 0 K. They say how a perfect crystal gives at first, and nothing of when it yields or breaks. Our DFT code, VASP or ABINIT gives the forces and stresses, and our own scripts fit the constants to them. Outside our DFT code they also relax the atoms, and they correct VASP's stress for its cutoff."}, "notes": ["VASP strained the relaxed crystal, in vdW-DF2."], "caution": "Some of these results are doubtful; see the notes after them.", "structure": {"cell": {"a": 5.928, "b": 3.558, "c": 6.976}, "sites": [["Ni", "4c", 0.036, 0.25, 0.1631], ["Ni", "4c", 0.1398, 0.25, 0.5626], ["Si", "4c", 0.2512, 0.25, 0.8712]], "relaxed_in": "vdW-DF2", "starting_structure": "a measured one from the Crystallography Open Database"}, "values": {"bulk_modulus_in_GPa": 145, "shear_modulus_in_GPa": 37, "Young's_modulus_in_GPa": 102}, "notes_on_the_results": {"notes": ["Elastic constants in GPa (atoms relaxed under strains of about 2%, x along a and y in the plane of a and b): C₁₁ = 154, C₁₂ = 143, C₁₃ = 108, C₂₂ = 178, C₂₃ = 123, C₃₃ = 249, C₄₄ = 52.1, C₅₅ = 28.8, C₆₆ = 76.1.", "A polycrystal, by Hill's mean: bulk modulus 145 GPa, shear modulus 36.8 GPa, Young's modulus 102 GPa, Poisson's ratio 0.38. The crystal is so anisotropic that the mean is only a rough guide, since Reuss's and Voigt's bounds put the shear modulus between 28.5 and 45.2 GPa."]}, "run_times": {"this_calculation": ["The learned potential PET-OMat, finite-difference Hessian to precondition DFT's relaxation, 6 runs (12 atoms): 16 to 17 s each on 4 vCPUs (AMD EPYC), summing to 98 s.", "VASP, vdW-DF2 relaxation in a fixed cell for the elastic constants, 6 runs (12 atoms, 1,440 k-points): from 47 min (3 steps) to 80 min (4 steps) on 16 vCPUs, summing to 6.1 h.", "Together these used 98 vCPU-hours."]}}